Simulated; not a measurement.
{"subject": "Diffusion of Cu along the coincidence interface of Mo(110) with Si-terminated 3C-SiC(111)", "series": ["Solutes and the host's own atoms diffusing along the coincidence interface of Mo(110) with Si-terminated 3C-SiC(111), in which the moving element changes", "Diffusion of Cu along interfaces of Mo (bcc), in which the liner or cap changes"], "method": "Plane-wave PAW r²SCAN, at a cutoff of 450 eV, with no spin–orbit coupling, zero-point energy, tunnelling or entropy. The periodic cell has 150 sites and one defect, 8.2 Å from its images. Its size is fixed, as are the atoms at its second interface, 13.0 Å away through the Mo and 10.1 Å on the other side. The perfect crystal's cell has 128 sites, and meshes that are about as dense. A learned potential proposed the defect's forms and the hops between them, some of several atoms at once, from 4.5 Å into the Mo, where heights are negative, to 1.0 Å beyond the interface. The guest wasn't tried on the sites of the SiC or inside that, where it may lie lower. An optimiser of ours then relaxed on r²SCAN's forces the forms that might be lowest, and the forms and saddles of the lowest routes, aiming at 0.03 eV/Å, on 5 k-points and with a Gaussian smearing of 0.25 eV. Those runs had no spin. It passed by those of the host's hops that the potential, corrected by the case's DFT results, put about 0.3 eV or more under their route's top. Hops in which atoms pass from site to site in a ring round the cell were left out. Each relaxed hop was traced from end to end, in steps that move no atom by more than about 1 Å, so a short one may have no points but its ends and its top. No frequencies were calculated. Each energy is a single point on 30 k-points, with a search for lower electronic states, extrapolated from a smearing of 0.15 eV. There the program solves a few k-points and interpolates to the rest, and the search's trials take a coarser mesh. The other methods are such single points on r²SCAN's deciding structures, on 30 k-points, scaled to their own volume of Mo: PBEsol (390 eV, lengths × 0.9932) and RPBE (390 eV, lengths × 1.008). Lengths, charges and moments are r²SCAN's. A route is a chain of hops that carries Cu on without end, at least partly along the named direction, and its migration barrier is its highest point over that defect's lowest form. A guest and its vacancy or extra atom travel together, within about half the cell's width, so routes on which they part are left out. Each activation energy counts from the lowest state in its own cell, so where the interface binds the mover it can have a higher one than the crystal and still carry more. An activation energy adds the cost of forming that defect from the lowest state of Cu in the same cell, with the host's atoms taken from or given to the perfect crystal.", "known_errors": "In random cases without a gap, a second search, twice as hard and on another potential, changed the easiest direction's value by 0.03 eV on average (2% of the mean value), and by over 0.1 eV in 4 of 32, and the other direction's by 0.02 eV on average (1% of the mean value), and by over 0.1 eV in 3 of 32. In tests, mostly of metals' grain boundaries, a new search in a cell of about twice the area changed the easiest direction's value by 0.15 eV on average (8% of the mean value), and by over 0.1 eV in 7 of 12, and the other direction's by 0.13 eV on average (6% of the mean value), and by over 0.1 eV in 3 of 11. One ordered boundary or interface at 0 K isn't a real one, which is more disordered and has many routes.", "lab_check": "This sort missed its lab check, of activation energies along wires' interfaces. Differences between liners or caps were off by 0.39 eV, or 128% of their measured size. Real liners and caps are often amorphous, and ours are crystals.", "clean_interface": {"method": "r²SCAN", "surface_cells_of_wire_and_partner": [6, 5], "angle_between_their_shortest_lattice_vectors_deg": 19.5, "wire_strain_percent": 0, "partner_principal_strains_percent": [2.3, 0.2], "wire_thickness_A": 13.0, "partner_thickness_A": 10.2, "wire_atoms_in_a_full_layer": 12, "wire_atoms_added_at_the_interface": -2, "wires_outer_layers": [{"atoms": 10, "spacing_from_the_partners_first_layer_A": 1.9}], "pairs_across_the_interface": {"Mo-C": {"shortest_A": 2.52, "within_2.76_A": {"pairs_per_nm2": 11.9, "mean_A": 2.53}}, "Mo-Si": {"shortest_A": 2.52, "within_3.18_A": {"pairs_per_nm2": 35.6, "mean_A": 2.62}}}, "work_of_separation_J_m2": 4.15, "parted_face": "The faces keep the interface's own arrangement or number of atoms, so they aren't both perfect.", "work_of_adhesion_against_a_perfect_face_J_m2": 3.71, "work_of_parting_one_layer_within_the_wire_J_m2": 5.89, "found_by": "learned potentials' searches over translations and the number of the wire's atoms, with the lowest forms relaxed in r²SCAN. The orientation and termination were chosen, and the interface was kept sharp."}, "doubts": ["Some of these results are doubtful; see the notes after them."], "in_the_perfect_crystal": [{"defect": "Cu on a site", "searched": {"PET-MAD": {"starts": 5, "forms": 1}, "r²SCAN": {"forms": 1}}, "forms": [{"form": "A", "Cu": {"neighbours_A": {"Mo": [2.74, 2.74, 2.75, 2.75, 2.75, 2.75, 2.75, 2.75, 3.1, 3.1, 3.1, 3.1, 3.1, 3.1]}, "next_atom_beyond_those_A": 4.45, "Voronoi_volume_A3": 15.7, "from_the_nearest_Mo_site_A": 0.0, "Bader_charge_e": -0.36}, "over_the_lowest_form_eV": {"r²SCAN": 0.0}}], "lowest_form_over_the_lowest_state_of_Cu_here_eV": {"r²SCAN": 0.0, "PBEsol": 0.0, "RPBE": 0.0}}, {"defect": "Cu in place of Mo, with one Mo vacancy", "searched": {"PET-MAD": {"starts": 25, "forms": 7, "paths": 16}, "r²SCAN": {"forms": 2, "paths": 2, "further_tops_looked_at": 1}}, "forms": [{"form": "A", "Cu": {"neighbours_A": {"Mo": [2.71, 2.71, 2.71, 2.76, 2.76, 2.76, 2.85, 3.02, 3.02, 3.02, 3.17, 3.17, 3.17]}, "next_atom_beyond_those_A": 4.34, "Voronoi_volume_A3": 17.2, "from_the_nearest_Mo_site_A": 0.11, "Bader_charge_e": -0.36}, "emptiest_Mo_site_before_it_was_emptied": {"neighbours_A": {"Mo": [2.73, 2.73, 2.73, 2.73, 2.73, 2.73, 2.73, 2.73, 3.15, 3.15, 3.15, 3.15, 3.15, 3.15]}, "next_atom_beyond_those_A": 4.46, "Voronoi_volume_A3": 15.6}, "nearest_atom_to_that_site_now_A": 2.61, "Cu_to_that_A": 2.61, "over_the_lowest_form_eV": {"r²SCAN": 0.0}}, {"form": "B", "Cu": {"neighbours_A": {"Mo": [2.73, 2.73, 2.73, 2.73, 2.74, 2.74, 2.74, 2.75, 3.09, 3.09, 3.09, 3.09, 3.11]}, "next_atom_beyond_those_A": 4.43, "Voronoi_volume_A3": 15.9, "from_the_nearest_Mo_site_A": 0.0, "Bader_charge_e": -0.45}, "emptiest_Mo_site_before_it_was_emptied": {"neighbours_A": {"Mo": [2.73, 2.73, 2.73, 2.73, 2.73, 2.73, 2.73, 2.73, 3.15, 3.15, 3.15, 3.15, 3.15, 3.15]}, "next_atom_beyond_those_A": 4.46, "Voronoi_volume_A3": 15.6}, "nearest_atom_to_that_site_now_A": 2.71, "Cu_to_that_A": 3.15, "over_the_lowest_form_eV": {"r²SCAN": 0.34}}], "lowest_form_over_the_lowest_state_of_Cu_here_eV": {"r²SCAN": 2.88, "PBEsol": 2.83, "RPBE": 2.6}, "main_hops": [{"hop": 1, "between_forms": ["A", "A"], "atoms_that_move_A": [["Cu", 2.5]], "Cu_at_the_top": {"neighbours_A": {"Mo": [2.63, 2.63, 2.63, 2.63, 2.63, 2.63]}, "next_atom_beyond_those_A": 3.38, "Voronoi_volume_A3": 19.0, "Bader_charge_e": -0.28}, "top_over_its_two_ends_eV": {"r²SCAN": [0.58, 0.58]}, "top_over_the_lowest_form_eV": {"r²SCAN": 0.58}}, {"hop": 2, "between_forms": ["A", "B"], "atoms_that_move_A": [["Mo", 2.65]], "Mo_at_the_top": {"neighbours_A": {"Mo": [2.6, 2.61, 2.71, 2.71, 2.71], "Cu": [2.65]}, "next_atom_beyond_those_A": 3.18, "Voronoi_volume_A3": 19.1, "Bader_charge_e": 0.17}, "top_over_its_two_ends_eV": {"r²SCAN": [1.35, 1.01]}, "top_over_the_lowest_form_eV": {"r²SCAN": 1.35}}], "lowest_route_in_any_direction": {"hops_in_a_repeat": 5, "repeat_A": 2.74, "highest_hop": 2, "migration_barrier_eV": {"r²SCAN": 1.35, "PBEsol": 1.23, "RPBE": 1.21}}}, {"defect": "Cu as an interstitial, or on a site beside an interstitial Mo atom", "searched": {"PET-MAD": {"starts": 68, "forms": 6, "paths": 140}, "r²SCAN": {"forms": 2, "paths": 15, "further_tops_looked_at": 6}}, "forms": [{"form": "A", "Cu": {"neighbours_A": {"Mo": [2.21, 2.22, 2.22, 2.22, 2.8, 2.82, 2.82, 2.83]}, "next_atom_beyond_those_A": 3.63, "Voronoi_volume_A3": 12.6, "from_the_nearest_Mo_site_A": 1.75, "Bader_charge_e": -0.69}, "over_the_lowest_form_eV": {"r²SCAN": 0.0}}], "lowest_form_over_the_lowest_state_of_Cu_here_eV": {"r²SCAN": 5.48, "PBEsol": 5.53, "RPBE": 5.32}, "main_hops": [{"hop": 1, "between_forms": ["A", "A"], "atoms_that_move_A": [["Cu", 4.04]], "Cu_at_the_top": {"neighbours_A": {"Mo": [2.17, 2.19, 2.23, 2.43, 2.43, 2.74]}, "next_atom_beyond_those_A": 3.13, "Voronoi_volume_A3": 12.7, "Bader_charge_e": -0.72}, "top_over_its_two_ends_eV": {"r²SCAN": [0.13, 0.13]}, "top_over_the_lowest_form_eV": {"r²SCAN": 0.13}}], "lowest_route_in_any_direction": {"hops_in_a_repeat": 2, "repeat_A": 6.3, "highest_hop": 1, "migration_barrier_eV": {"r²SCAN": 0.13, "PBEsol": 0.13, "RPBE": 0.13}}}], "at_the_interface": [{"defect": "Cu on a site", "searched": {"PET-MAD": {"starts": 27, "forms": 11}, "r²SCAN": {"forms": 5}}, "forms": [{"form": "A", "Cu": {"height_A": -1.0, "neighbours_A": {"Si": [2.49, 2.53, 2.96], "Mo": [2.5, 2.61, 2.78, 2.85, 3.01], "C": [2.66]}, "next_atom_beyond_those_A": 3.2, "Voronoi_volume_A3": 16.7, "from_the_nearest_Mo_site_A": 0.26, "Bader_charge_e": -0.19}, "over_the_lowest_form_eV": {"r²SCAN": 0.0}}, {"form": "B", "Cu": {"height_A": -1.19, "neighbours_A": {"Si": [2.41, 2.9], "Mo": [2.49, 2.66, 2.7, 2.74, 2.91, 2.99, 3.06], "C": [2.87]}, "next_atom_beyond_those_A": 3.11, "Voronoi_volume_A3": 16.3, "from_the_nearest_Mo_site_A": 0.46, "Bader_charge_e": -0.28}, "over_the_lowest_form_eV": {"r²SCAN": 0.07}}, {"form": "C", "Cu": {"height_A": -1.12, "neighbours_A": {"Si": [2.34, 2.9, 3.06], "Mo": [2.55, 2.63, 2.66, 2.79, 2.85, 2.89], "C": [2.81]}, "next_atom_beyond_those_A": 3.24, "Voronoi_volume_A3": 16.4, "from_the_nearest_Mo_site_A": 0.64, "Bader_charge_e": -0.29}, "over_the_lowest_form_eV": {"r²SCAN": 0.08}}], "lowest_form_over_the_lowest_state_of_Cu_here_eV": {"r²SCAN": 0.0, "PBEsol": 0.0, "RPBE": 0.0}}, {"defect": "Cu in place of Mo, with one Mo vacancy", "searched": {"PET-MAD": {"starts": 249, "forms": 226, "paths": 770}, "r²SCAN": {"forms": 31, "paths": 20, "further_tops_looked_at": 37}}, "forms": [{"form": "A", "Cu": {"height_A": -1.21, "neighbours_A": {"Si": [2.3], "Mo": [2.56, 2.58, 2.77, 2.82, 2.9, 2.93]}, "next_atom_beyond_those_A": 3.07, "Voronoi_volume_A3": 18.4, "from_the_nearest_Mo_site_A": 1.4, "Bader_charge_e": -0.34}, "emptiest_Mo_site_before_it_was_emptied": {"height_A": -0.94, "neighbours_A": {"Mo": [2.45, 2.75, 3.0, 3.02, 3.05], "Si": [2.52, 2.62, 2.75], "C": [2.53]}, "next_atom_beyond_those_A": 3.13, "Voronoi_volume_A3": 16.7}, "nearest_atom_to_that_site_now_A": 1.4, "Cu_to_that_A": 1.4, "over_the_lowest_form_eV": {"r²SCAN": 0.0}}, {"form": "B", "Cu": {"height_A": -1.0, "neighbours_A": {"Si": [2.41, 2.73, 2.8], "Mo": [2.55, 2.7, 2.81, 2.85, 2.97, 3.02, 3.13], "C": [2.63]}, "next_atom_beyond_those_A": 3.55, "Voronoi_volume_A3": 16.7, "from_the_nearest_Mo_site_A": 0.37, "Bader_charge_e": -0.2}, "emptiest_Mo_site_before_it_was_emptied": {"height_A": -0.94, "neighbours_A": {"Mo": [2.45, 2.75, 3.0, 3.02, 3.05], "Si": [2.52, 2.62, 2.75], "C": [2.53]}, "next_atom_beyond_those_A": 3.13, "Voronoi_volume_A3": 16.7}, "nearest_atom_to_that_site_now_A": 2.23, "Cu_to_that_A": 3.63, "over_the_lowest_form_eV": {"r²SCAN": 0.42}}, {"form": "C", "Cu": {"height_A": -1.01, "neighbours_A": {"Si": [2.4, 2.54], "Mo": [2.53, 2.65, 2.66, 2.87], "C": [2.72]}, "next_atom_beyond_those_A": 3.09, "Voronoi_volume_A3": 17.5, "from_the_nearest_Mo_site_A": 0.56, "Bader_charge_e": -0.26}, "emptiest_Mo_site_before_it_was_emptied": {"height_A": -0.97, "neighbours_A": {"Mo": [2.5, 2.96, 2.99, 3.0, 3.05, 3.09, 3.16, 3.18, 3.19, 3.21], "C": [2.54], "Si": [2.55, 2.62, 2.72]}, "next_atom_beyond_those_A": 3.91, "Voronoi_volume_A3": 16.4}, "nearest_atom_to_that_site_now_A": 2.26, "Cu_to_that_A": 2.54, "over_the_lowest_form_eV": {"r²SCAN": 0.77}}, {"form": "D", "Cu": {"height_A": -1.15, "neighbours_A": {"Si": [2.3, 3.02, 3.12], "Mo": [2.56, 2.65, 2.69, 2.71, 3.03, 3.1, 3.15], "C": [2.89]}, "next_atom_beyond_those_A": 3.56, "Voronoi_volume_A3": 17.3, "from_the_nearest_Mo_site_A": 0.76, "Bader_charge_e": -0.33}, "emptiest_Mo_site_before_it_was_emptied": {"height_A": -0.97, "neighbours_A": {"Mo": [2.5, 2.96, 2.99, 3.0, 3.05, 3.09, 3.16, 3.18, 3.19, 3.21], "C": [2.54], "Si": [2.55, 2.62, 2.72]}, "next_atom_beyond_those_A": 3.91, "Voronoi_volume_A3": 16.4}, "nearest_atom_to_that_site_now_A": 2.21, "Cu_to_that_A": 2.62, "over_the_lowest_form_eV": {"r²SCAN": 0.92}}, {"form": "E", "Cu": {"height_A": -1.15, "neighbours_A": {"Si": [2.36, 2.8], "Mo": [2.55, 2.61, 2.71, 2.74, 2.75], "C": [2.88]}, "next_atom_beyond_those_A": 3.21, "Voronoi_volume_A3": 17.2, "from_the_nearest_Mo_site_A": 1.07, "Bader_charge_e": -0.35}, "emptiest_Mo_site_before_it_was_emptied": {"height_A": -0.97, "neighbours_A": {"Mo": [2.5, 2.96, 2.99, 3.0, 3.05, 3.09, 3.16, 3.18, 3.19, 3.21], "C": [2.54], "Si": [2.55, 2.62, 2.72]}, "next_atom_beyond_those_A": 3.91, "Voronoi_volume_A3": 16.4}, "nearest_atom_to_that_site_now_A": 2.24, "Cu_to_that_A": 2.84, "over_the_lowest_form_eV": {"r²SCAN": 0.94}}, {"form": "F", "Cu": {"height_A": -0.99, "neighbours_A": {"Si": [2.46, 2.51, 2.9], "Mo": [2.51, 2.62, 2.91, 2.93, 2.94, 3.11], "C": [2.62]}, "next_atom_beyond_those_A": 3.52, "Voronoi_volume_A3": 17.3, "from_the_nearest_Mo_site_A": 0.28, "Bader_charge_e": -0.18}, "emptiest_Mo_site_before_it_was_emptied": {"height_A": -0.95, "neighbours_A": {"C": [2.52], "Si": [2.58, 2.63, 2.64], "Mo": [2.61, 2.63]}, "next_atom_beyond_those_A": 2.96, "Voronoi_volume_A3": 16.7}, "nearest_atom_to_that_site_now_A": 2.48, "Cu_to_that_A": 3.02, "over_the_lowest_form_eV": {"r²SCAN": 0.94}}], "lowest_form_over_the_lowest_state_of_Cu_here_eV": {"r²SCAN": 0.67, "PBEsol": 0.8, "RPBE": 0.61}, "main_hops": [{"hop": 1, "between_forms": ["F", "E"], "atoms_that_move_A": [["Mo", 3.09], ["Cu", 1.33]], "Cu_at_the_top": {"height_A": -1.18, "neighbours_A": {"Si": [2.37, 2.82], "Mo": [2.57, 2.61, 2.68, 2.7, 2.77, 2.8, 3.06], "C": [2.93]}, "next_atom_beyond_those_A": 3.34, "Voronoi_volume_A3": 15.9, "Bader_charge_e": -0.38}, "top_over_its_two_ends_eV": {"r²SCAN": [1.47, 1.47]}, "top_over_the_lowest_form_eV": {"r²SCAN": 2.41}}, {"hop": 2, "between_forms": ["A", "C"], "atoms_that_move_A": [["Mo", 3.57], ["Cu", 1.06]], "Cu_at_the_top": {"height_A": -0.9, "neighbours_A": {"Si": [2.41, 2.48, 2.93], "Mo": [2.48, 2.73, 2.75, 2.78, 2.8], "C": [2.58]}, "next_atom_beyond_those_A": 3.22, "Voronoi_volume_A3": 15.6, "Bader_charge_e": -0.32}, "top_over_its_two_ends_eV": {"r²SCAN": [2.46, 1.7]}, "top_over_the_lowest_form_eV": {"r²SCAN": 2.46}}, {"hop": 3, "between_forms": ["B", "D"], "atoms_that_move_A": [["Mo", 3.41]], "Mo_at_the_top": {"height_A": -1.25, "neighbours_A": {"Mo": [2.32, 2.71, 2.78, 3.01], "Si": [2.53, 2.99], "Cu": [2.9]}, "next_atom_beyond_those_A": 3.1, "Voronoi_volume_A3": 18.8, "Bader_charge_e": 0.22}, "top_over_its_two_ends_eV": {"r²SCAN": [2.05, 1.55]}, "top_over_the_lowest_form_eV": {"r²SCAN": 2.47}}, {"hop": 4, "between_forms": ["one that isn't listed", "one that isn't listed"], "atoms_that_move_A": [["Mo", 3.18]], "Mo_at_the_top": {"height_A": -1.27, "neighbours_A": {"Mo": [2.34], "Si": [2.44]}, "next_atom_beyond_those_A": 2.68, "Voronoi_volume_A3": 19.0, "Bader_charge_e": 0.01}, "top_over_the_lowest_form_eV": {"r²SCAN": 2.49}}, {"hop": 5, "between_forms": ["D", "one that isn't listed"], "atoms_that_move_A": [["Mo", 2.97]], "Mo_at_the_top": {"height_A": -1.22, "neighbours_A": {"Mo": [2.31, 2.72, 2.82, 2.83, 2.87], "Si": [2.49, 2.98]}, "next_atom_beyond_those_A": 3.05, "Voronoi_volume_A3": 17.7, "Bader_charge_e": 0.16}, "top_over_the_lowest_form_eV": {"r²SCAN": 2.51}}], "lowest_route_along_[-111]": {"hops_in_a_repeat": 9, "repeat_A": {"[-111]": 5.46, "[1-12]": 0.0}, "highest_hop": 4, "migration_barrier_eV": {"r²SCAN": 2.49, "PBEsol": 2.56, "RPBE": 2.37}}, "lowest_route_along_[1-12]": {"hops_in_a_repeat": 15, "repeat_A": {"[-111]": 2.73, "[1-12]": 7.72}, "highest_hop": 5, "migration_barrier_eV": {"r²SCAN": 2.51, "PBEsol": 2.57, "RPBE": 2.37}}}, {"defect": "Cu as an interstitial, or on a site beside an interstitial Mo atom", "searched": {"PET-MAD": {"starts": 267, "forms": 75, "paths": 715}, "r²SCAN": {"forms": 18, "paths": 13, "further_tops_looked_at": 53}}, "forms": [{"form": "A", "Cu": {"height_A": -1.32, "neighbours_A": {"Si": [2.36], "Mo": [2.39, 2.39, 2.54, 2.59, 2.68, 2.8, 2.89, 2.91]}, "next_atom_beyond_those_A": 3.31, "Voronoi_volume_A3": 13.9, "from_the_nearest_Mo_site_A": 1.7, "Bader_charge_e": -0.62}, "over_the_lowest_form_eV": {"r²SCAN": 0.0}}, {"form": "B", "Cu": {"height_A": -1.35, "neighbours_A": {"Mo": [2.36, 2.37, 2.53, 2.55, 2.59, 2.83, 2.87], "Si": [2.61]}, "next_atom_beyond_those_A": 3.02, "Voronoi_volume_A3": 13.9, "from_the_nearest_Mo_site_A": 1.7, "Bader_charge_e": -0.52}, "over_the_lowest_form_eV": {"r²SCAN": 0.48}}, {"form": "C", "Cu": {"height_A": -1.19, "neighbours_A": {"Mo": [2.39, 2.4, 2.53, 2.6, 2.66, 2.73, 2.9], "Si": [2.46, 2.94, 2.96]}, "next_atom_beyond_those_A": 3.22, "Voronoi_volume_A3": 13.9, "from_the_nearest_Mo_site_A": 1.52, "Bader_charge_e": -0.54}, "host_atoms_well_off_their_sites": 1, "over_the_lowest_form_eV": {"r²SCAN": 0.53}}, {"form": "D", "Cu": {"height_A": -1.22, "neighbours_A": {"Si": [2.39, 3.08, 3.2], "Mo": [2.53, 2.62, 2.63, 2.63, 2.7, 2.87, 3.02, 3.05, 3.11], "C": [3.0]}, "next_atom_beyond_those_A": 3.71, "Voronoi_volume_A3": 15.1, "from_the_nearest_Mo_site_A": 0.55, "Bader_charge_e": -0.41}, "Mo_atom_farthest_off_a_site": {"height_A": -1.28, "neighbours_A": {"Mo": [2.47, 2.56, 2.58, 2.73, 2.95, 3.09], "Cu": [2.63], "Si": [2.77, 2.79, 2.91]}, "next_atom_beyond_those_A": 3.18, "Voronoi_volume_A3": 15.4, "from_the_nearest_Mo_site_A": 1.51}, "Cu_to_that_A": 2.63, "host_atoms_well_off_their_sites": 3, "over_the_lowest_form_eV": {"r²SCAN": 0.79}}], "lowest_form_over_the_lowest_state_of_Cu_here_eV": {"r²SCAN": 0.37, "PBEsol": 0.48, "RPBE": 0.5}, "main_hops": [{"hop": 1, "between_forms": ["C", "A"], "atoms_that_move_A": [["Cu", 3.09], ["Mo", 1.67]], "Cu_at_the_top": {"height_A": -1.3, "neighbours_A": {"Mo": [2.34, 2.35, 2.52, 2.66, 2.7, 2.74, 2.91], "Si": [2.35]}, "next_atom_beyond_those_A": 3.19, "Voronoi_volume_A3": 14.4, "Bader_charge_e": -0.58}, "top_over_its_two_ends_eV": {"r²SCAN": [0.85, 1.38]}, "top_over_the_lowest_form_eV": {"r²SCAN": 1.38}}, {"hop": 2, "between_forms": ["B", "D"], "atoms_that_move_A": [["Cu", 3.26], ["Mo", 2.1], ["Mo", 1.24], ["Mo", 1.15], ["Mo", 1.02]], "Cu_at_the_top": {"height_A": -1.2, "neighbours_A": {"Si": [2.24], "Mo": [2.29, 2.31, 2.4, 2.47, 2.74]}, "next_atom_beyond_those_A": 3.21, "Voronoi_volume_A3": 14.2, "Bader_charge_e": -0.71}, "top_over_its_two_ends_eV": {"r²SCAN": [1.93, 1.62]}, "top_over_the_lowest_form_eV": {"r²SCAN": 2.41}}], "lowest_route_along_[-111]": {"highest_hop": 1, "migration_barrier_eV": {"r²SCAN": 1.38, "PBEsol": 1.41, "RPBE": 1.3}}, "lowest_route_along_[1-12]": {"hops_in_a_repeat": 6, "repeat_A": {"[-111]": 2.73, "[1-12]": 7.72}, "highest_hop": 2, "migration_barrier_eV": {"r²SCAN": 2.41, "PBEsol": 2.5, "RPBE": 2.29}}}], "result": {"in the perfect crystal": {"carried_in_r²SCAN_by": "Cu in place of Mo, with one Mo vacancy", "activation_energy_eV": {"r²SCAN": 4.23, "PBEsol": 4.06, "RPBE": 3.81}}, "along [-111]": {"carried_in_r²SCAN_by": "Cu as an interstitial, or on a site beside an interstitial Mo atom", "activation_energy_eV": {"r²SCAN": 1.75, "PBEsol": 1.89, "RPBE": 1.8}}, "along [1-12]": {"carried_in_r²SCAN_by": "Cu as an interstitial, or on a site beside an interstitial Mo atom", "activation_energy_eV": {"r²SCAN": 2.78, "PBEsol": 2.98, "RPBE": 2.79}}, "segregation_energy_eV_negative_if_bound": {"r²SCAN": -0.48, "PBEsol": -0.4, "RPBE": -0.45}, "easiest_top_over_the_lowest_state_in_the_perfect_crystal_eV": {"r²SCAN": 1.27, "PBEsol": 1.49, "RPBE": 1.36}, "easiest_direction_less_the_perfect_crystal_eV": {"r²SCAN": -2.48, "PBEsol": -2.17, "RPBE": -2.0}, "agreement": "The methods agree on the sign. In r²SCAN, PBEsol and RPBE the activation energy is lower along the interface. They span 0.48 eV, or 19% of the largest.", "with_the_segregation_energy_counted": {"about": "That difference plus the segregation energy is the change in the activation energy of the flux of Cu, while it's dilute and in equilibrium with the perfect crystal. A strongly bound one soon fills its sites, and then gains less.", "easiest_direction_less_the_perfect_crystal_eV": {"r²SCAN": -2.96, "PBEsol": -2.57, "RPBE": -2.45}, "agreement": "The methods agree on the sign. In r²SCAN, PBEsol and RPBE that flux has a lower activation energy along the interface. They span 0.51 eV, or 17% of the largest."}, "log10_rates": {"about": "The common logarithm of (kT/h) exp(−E/kT), per second, with that activation energy as E. The prefactor is assumed, and entropies and correlation are left out, so it may be off by a few powers of ten.", "at_100_C": {"easiest direction": {"r²SCAN": -10.7, "PBEsol": -12.6, "RPBE": -11.4, "spread": 1.9}, "perfect crystal": {"r²SCAN": -44.2, "PBEsol": -41.9, "RPBE": -38.6, "spread": 5.6}}, "at_400_C": {"easiest direction": {"r²SCAN": 0.0, "PBEsol": -1.0, "RPBE": -0.3, "spread": 1.0}, "perfect crystal": {"r²SCAN": -18.5, "PBEsol": -17.2, "RPBE": -15.4, "spread": 3.1}}}}, "structures": {"of": "Cu as an interstitial, or on a site beside an interstitial Mo atom, at the interface, relaxed in r²SCAN", "cell_A": [[-2.7286, 7.7175, 0.0], [-10.9142, 0.0, 0.0], [0.1092, -0.5503, 23.1472]], "interface_at_z_A": 11.57, "symbols": "Si Si Si Si Si Si Si Si Si Si C C C C C C C C C C Mo Mo Mo Mo Mo Mo Mo Mo Mo Mo Mo Mo Si Si Si Si Si Si Si Si Si Si C C C C C C C C C C Si Si Si Si Si Si Si Si Si Si C C C C C C C C C C Si Si Si Si Si Si Si Si Si Si C C C C C C C C C C Mo Mo Mo Mo Mo Mo Mo Mo Mo Mo Mo Mo Mo Mo Mo Mo Mo Mo Mo Mo Mo Mo Mo Mo Mo Mo Mo Mo Mo Mo Mo Mo Mo Mo Mo Mo Mo Mo Mo Mo Mo Mo Mo Mo Mo Mo Mo Mo Mo Mo Mo Mo Mo Mo Mo Mo Mo Mo Cu", "lowest_form_A": [[2.73, -4.57, 20.08], [2.73, -1.49, 20.02], [5.46, -6.15, 20.09], [5.44, -3.02, 20.08], [8.15, -7.68, 20.03], [8.19, -4.57, 20.08], [8.18, -1.49, 20.02], [10.92, -6.15, 20.09], [10.9, -3.02, 20.08], [2.69, -7.68, 20.03], [3.64, -3.02, 20.58], [6.36, -7.69, 20.55], [6.38, -4.57, 20.77], [6.39, -1.48, 20.67], [9.07, -6.13, 20.8], [9.09, -3.02, 20.58], [11.82, -7.69, 20.55], [11.84, -4.57, 20.77], [0.93, -1.48, 20.67], [3.62, -6.13, 20.8], [1.3, -2.69, 22.59], [3.32, -7.82, 22.62], [2.3, -5.28, 22.69], [4.06, -2.7, 22.7], [6.01, -7.83, 22.69], [5.06, -5.27, 22.64], [6.76, -2.69, 22.59], [8.78, -7.82, 22.62], [7.76, -5.28, 22.69], [9.51, -2.7, 22.7], [11.47, -7.83, 22.69], [10.52, -5.27, 22.64], [2.7, -7.66, 12.61], [2.66, -4.61, 12.55], [2.67, -1.52, 12.54], [5.42, -6.16, 12.58], [5.37, -3.08, 12.65], [8.13, -7.71, 12.53], [8.11, -4.6, 12.54], [8.09, -1.47, 12.49], [10.87, -6.13, 12.53], [10.82, -3.0, 12.54], [3.6, -6.13, 13.19], [3.56, -3.07, 13.21], [6.32, -7.7, 13.18], [6.32, -4.62, 13.19], [6.31, -1.51, 13.21], [9.05, -6.15, 13.13], [9.02, -3.02, 13.13], [11.77, -7.67, 13.17], [11.76, -4.57, 13.16], [0.87, -1.49, 13.18], [0.88, -1.5, 15.07], [3.6, -6.12, 15.08], [3.58, -3.05, 15.09], [6.33, -7.68, 15.07], [6.33, -4.6, 15.08], [6.33, -1.5, 15.08], [9.06, -6.14, 15.03], [9.04, -3.04, 15.03], [11.78, -7.67, 15.06], [11.77, -4.58, 15.05], [4.52, -7.67, 15.66], [4.52, -4.58, 15.68], [4.52, -1.51, 15.67], [7.25, -6.14, 15.66], [7.25, -3.05, 15.66], [9.98, -7.66, 15.65], [9.96, -4.58, 15.64], [9.98, -1.5, 15.65], [12.7, -6.12, 15.66], [1.78, -3.05, 15.67], [1.79, -3.05, 17.56], [4.53, -7.67, 17.55], [4.52, -4.58, 17.58], [4.52, -1.5, 17.57], [7.25, -6.13, 17.57], [7.26, -3.05, 17.55], [9.99, -7.67, 17.55], [9.97, -4.58, 17.56], [9.98, -1.5, 17.55], [12.7, -6.12, 17.56], [2.7, -1.5, 18.12], [5.43, -6.12, 18.18], [5.46, -3.04, 18.17], [8.19, -7.67, 18.15], [8.16, -4.6, 18.18], [8.16, -1.5, 18.12], [10.88, -6.11, 18.18], [10.91, -3.05, 18.17], [2.72, -7.67, 18.15], [2.7, -4.6, 18.18], [11.28, -3.42, 1.7], [10.4, -0.85, 1.71], [12.23, -5.99, 1.67], [3.09, -3.44, 1.66], [2.19, -0.87, 1.7], [4.04, -6.0, 1.71], [5.83, -3.42, 1.7], [4.95, -0.85, 1.71], [6.78, -5.99, 1.68], [8.55, -3.44, 1.67], [7.64, -0.87, 1.7], [9.49, -6.01, 1.71], [10.4, -4.71, 3.9], [9.48, -2.14, 3.92], [11.3, -7.29, 3.92], [2.2, -4.71, 3.91], [1.3, -2.15, 3.91], [3.11, -7.29, 3.9], [4.94, -4.71, 3.9], [4.03, -2.13, 3.92], [5.84, -7.29, 3.92], [7.66, -4.72, 3.91], [6.76, -2.15, 3.91], [8.57, -7.28, 3.91], [9.46, -5.99, 6.13], [8.6, -3.44, 6.14], [7.66, -0.85, 6.12], [12.22, -5.99, 6.1], [11.3, -3.44, 6.14], [10.41, -0.86, 6.11], [4.01, -5.97, 6.12], [3.12, -3.44, 6.11], [2.2, -0.85, 6.1], [6.76, -5.99, 6.13], [5.85, -3.43, 6.12], [4.94, -0.85, 6.12], [8.53, -7.32, 8.42], [7.71, -4.72, 8.41], [6.79, -2.21, 8.29], [11.28, -7.24, 8.23], [10.39, -4.72, 8.4], [9.54, -2.08, 8.41], [3.12, -7.3, 8.32], [2.23, -4.74, 8.39], [1.32, -2.21, 8.38], [5.79, -7.22, 8.33], [4.93, -4.69, 8.39], [4.02, -2.1, 8.3], [8.94, -3.16, 10.61], [3.33, -3.14, 10.54], [5.63, -1.93, 10.5], [0.77, -1.4, 10.65], [6.46, -7.81, 10.62], [12.4, -7.16, 10.5], [9.11, -6.09, 10.61], [3.82, -6.03, 10.56], [6.29, -4.56, 10.68], [11.76, -4.49, 10.67], [-3.2, -0.8, 10.26]], "top_of_the_easiest_route_A": [[2.73, -4.57, 20.08], [2.73, -1.49, 20.02], [5.46, -6.15, 20.09], [5.44, -3.02, 20.08], [8.15, -7.68, 20.03], [8.19, -4.57, 20.08], [8.18, -1.49, 20.02], [10.92, -6.15, 20.09], [10.9, -3.02, 20.08], [2.69, -7.68, 20.03], [3.64, -3.02, 20.58], [6.36, -7.69, 20.55], [6.38, -4.57, 20.77], [6.39, -1.48, 20.67], [9.07, -6.13, 20.8], [9.09, -3.02, 20.58], [11.82, -7.69, 20.55], [11.84, -4.57, 20.77], [0.93, -1.48, 20.67], [3.62, -6.13, 20.8], [1.3, -2.69, 22.59], [3.32, -7.82, 22.62], [2.3, -5.28, 22.69], [4.06, -2.7, 22.7], [6.01, -7.83, 22.69], [5.06, -5.27, 22.64], [6.76, -2.69, 22.59], [8.78, -7.82, 22.62], [7.76, -5.28, 22.69], [9.51, -2.7, 22.7], [11.47, -7.83, 22.69], [10.52, -5.27, 22.64], [2.6, -7.66, 12.49], [2.62, -4.58, 12.52], [2.68, -1.48, 12.64], [5.36, -6.12, 12.54], [5.31, -3.05, 12.62], [8.07, -7.64, 12.61], [8.04, -4.5, 12.58], [8.04, -1.44, 12.54], [10.78, -6.1, 12.55], [10.81, -3.0, 12.5], [3.54, -6.13, 13.13], [3.54, -3.06, 13.23], [6.28, -7.64, 13.24], [6.26, -4.57, 13.2], [6.25, -1.48, 13.19], [8.97, -6.06, 13.18], [8.99, -2.97, 13.14], [11.72, -7.64, 13.18], [11.71, -4.56, 13.14], [0.82, -1.47, 13.17], [0.83, -1.48, 15.06], [3.56, -6.12, 15.04], [3.56, -3.04, 15.1], [6.29, -7.65, 15.1], [6.28, -4.58, 15.08], [6.29, -1.48, 15.08], [9.0, -6.1, 15.07], [9.02, -3.01, 15.04], [11.74, -7.65, 15.06], [11.74, -4.57, 15.04], [4.48, -7.65, 15.66], [4.47, -4.58, 15.68], [4.48, -1.49, 15.68], [7.2, -6.11, 15.69], [7.21, -3.03, 15.65], [9.93, -7.64, 15.65], [9.93, -4.56, 15.65], [9.94, -1.48, 15.66], [12.66, -6.11, 15.65], [1.74, -3.04, 15.66], [1.77, -3.04, 17.55], [4.5, -7.66, 17.55], [4.5, -4.58, 17.58], [4.5, -1.5, 17.57], [7.23, -6.12, 17.58], [7.24, -3.04, 17.55], [9.96, -7.66, 17.55], [9.96, -4.57, 17.56], [9.96, -1.49, 17.56], [12.68, -6.11, 17.56], [2.68, -1.49, 18.12], [5.41, -6.11, 18.19], [5.44, -3.04, 18.17], [8.17, -7.66, 18.16], [8.15, -4.58, 18.18], [8.14, -1.49, 18.12], [10.87, -6.1, 18.18], [10.89, -3.03, 18.17], [2.71, -7.66, 18.15], [2.68, -4.59, 18.18], [11.3, -3.43, 1.7], [10.42, -0.86, 1.71], [12.25, -6.0, 1.67], [3.11, -3.44, 1.66], [2.21, -0.87, 1.7], [4.06, -6.01, 1.7], [5.85, -3.42, 1.71], [4.96, -0.85, 1.71], [6.79, -5.99, 1.68], [8.57, -3.45, 1.66], [7.66, -0.87, 1.7], [9.51, -6.01, 1.71], [10.42, -4.72, 3.9], [9.51, -2.15, 3.92], [11.33, -7.3, 3.91], [2.25, -4.72, 3.9], [1.35, -2.16, 3.89], [3.15, -7.3, 3.89], [4.97, -4.72, 3.9], [4.07, -2.14, 3.92], [5.88, -7.3, 3.93], [7.7, -4.72, 3.92], [6.8, -2.16, 3.91], [8.6, -7.29, 3.91], [9.52, -6.0, 6.14], [8.64, -3.45, 6.14], [7.7, -0.86, 6.1], [12.27, -5.99, 6.07], [11.35, -3.46, 6.13], [10.49, -0.89, 6.07], [4.07, -5.99, 6.1], [3.18, -3.44, 6.12], [2.27, -0.87, 6.09], [6.81, -5.99, 6.12], [5.9, -3.43, 6.14], [5.0, -0.86, 6.14], [8.56, -7.31, 8.43], [7.74, -4.7, 8.42], [6.9, -2.16, 8.4], [11.44, -7.3, 8.14], [10.45, -4.81, 8.43], [9.6, -2.16, 8.33], [3.22, -7.29, 8.24], [2.32, -4.76, 8.4], [1.37, -2.28, 8.34], [5.83, -7.24, 8.33], [5.0, -4.7, 8.39], [4.14, -2.09, 8.37], [8.82, -2.99, 10.59], [3.48, -3.12, 10.56], [5.95, -1.53, 10.66], [1.28, -1.63, 10.66], [6.43, -7.73, 10.62], [10.67, -7.56, 10.4], [8.76, -5.97, 10.67], [3.69, -6.07, 10.59], [6.23, -4.5, 10.64], [11.75, -4.45, 10.64], [2.01, -8.16, 10.27]]}, "notes_on_the_results": {"doubts": ["For Cu in place of Mo, with one Mo vacancy, at the interface: at its highest point along [1-12] the two sides have sheared by 0.4 Å, which one defect couldn't do to a wide interface, so that barrier may depend on the cell's width.", "For Cu as an interstitial, or on a site beside an interstitial Mo atom, at the interface: its highest hop along [1-12] moves 5 atoms at once, by 8.8 Å in all, in a cell only 8.2 Å wide, so its barrier may depend on that width."]}, "run_times": ["search for forms and paths on the learned potential PET-MAD, 55 runs (127 to 151 atoms): 2 to 2,258 s each on 8 vCPUs (AMD EPYC, AMD EPYC 9755, Intel Xeon).", "search for forms and paths on the learned potential PET-MAD, 3 runs (149 to 151 atoms): 107 to 5,871 s each on 16 vCPUs (AMD EPYC, AMD EPYC 9755, Intel Xeon).", "force constants on the learned potential PET-MAD, from which DFT's optimiser starts, 30 runs (149 to 151 atoms): 33 to 329 s each on 8 vCPUs (AMD EPYC, AMD EPYC 9755, Intel Xeon).", "r²SCAN relaxations of forms, paths and saddles in the DFT code, 39 runs (149 to 151 atoms): 10 to 247 s each on one H100.", "r²SCAN single point, with a search for lower electronic states, in the DFT code, 27 runs (127 to 151 atoms): 34 to 56 s each on one H100.", "PBEsol stresses of the perfect crystal, for its lattice, in the DFT code (1 atoms): 5 s on 16 vCPUs (AMD EPYC).", "PBEsol single point, with a search for lower electronic states, in the DFT code, 13 runs (127 to 151 atoms): 20 to 33 s each on one H100.", "RPBE stresses of the perfect crystal, for its lattice, in the DFT code (1 atoms): 4 s on 16 vCPUs (AMD EPYC).", "RPBE single point, with a search for lower electronic states, in the DFT code, 13 runs (127 to 151 atoms): 15 to 34 s each on one H100.", "r²SCAN single point, with a search for lower electronic states, in the DFT code (150 atoms): 35 s on one H200.", "PBEsol single point, with a search for lower electronic states, in the DFT code, 2 runs (128 to 150 atoms): 23 to 24 s each on one H200.", "RPBE single point, with a search for lower electronic states, in the DFT code, 2 runs (128 to 150 atoms): 18 to 21 s each on one H200.", "r²SCAN relaxations of forms, paths and saddles in the DFT code, 29 runs (127 to 129 atoms): 43 to 10,840 s each on 8 vCPUs (AMD EPYC, AMD EPYC 9755, Intel Xeon, Intel Xeon 6975P-C).", "r²SCAN single point, with a search for lower electronic states, in the DFT code (128 atoms): 265 s on 16 vCPUs (AMD EPYC)."]}